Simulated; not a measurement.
{"formula": "Sr2CaAg2Al7", "space_group": "R-3m", "property": "orbital make-up of the electronic states", "method": {"name": "r²SCAN, with Löwdin's projections of the states", "program": "our DFT code", "known_error": "In our tests on 61 crystals, our DFT code and VASP agreed within 0.05 eV on a centre and 1 point on a share nine times in ten, but another choice of orbitals often changes a share by 10 to 60% of itself, and typically moves a centre by 0.1 eV, or by 0.3 for an early metal's d and 0.7 for a metal's p."}, "notes": ["Our DFT code projects the states on free atoms' orbitals, made orthogonal by Löwdin's method, and our own script averages over energy, so counts and shares are approximate.", "A shell's centre is the mean energy of the middle 80% of its filled states, over all its element's atoms, and its marks are the means around their 10% and 90% points. Its count includes its share of the bonds, so a formally empty shell has one too.", "Energies are from the Fermi level, and states are counted down to −12 eV, or −17 for Al 3p. A shell may have gaps between its marks, so its centre is a mean and needn't be a level. Weight in a distant band can pull a mark far out, and the centre too.", "Densities of states are of both spins, and are converged to about 5%, except beside narrow peaks and in dips. Those at the Fermi level are averaged over about 0.1 eV, so beside a steep edge they take in its tail.", "The rest of the states lies in shells that aren't named, such as most elements' outer s, or in no orbital, as between the atoms. Most metals' empty p shells aren't projected on, so their neighbours' counts and shares take in part of that weight.", "The empty d shells of Sr and Ca are projected on for the shares, and not for the counts.", "The d shells of Sr and Ca are wide enough to take in part of the neighbours' states, so their weight at the Fermi level can be too high."], "values": {"filled_shells": {"Ag 4d": {"electrons_per_atom": 9.8, "centre_eV": -5.65, "lower_mark_eV": -6.5, "upper_mark_eV": -4.6}, "Al 3p": {"electrons_per_atom": 2.6, "centre_eV": -2.74, "lower_mark_eV": -6.7, "upper_mark_eV": -0.5}}, "states_at_the_fermi_level_per_eV_per_atom": 0.42, "mean_states_per_eV_per_atom_in_ranges_from_the_fermi_level": {"−1.5 to 0 eV": 0.46, "−0.3 to 0 eV": 0.4, "0 to 0.3 eV": 0.37, "0 to 1.5 eV": 0.31}, "shares_at_the_fermi_level_percent": {"Al 3p": 54, "Sr 4d": 20, "Ca 3d": 8, "Ag 4d": 2, "the rest": 16}, "states_at_the_fermi_level_per_eV_per_atom_of_its_element": {"Sr 4d": 0.5, "Ca 3d": 0.39, "Ag 4d": 0.052, "Al 3p": 0.38}}, "structure": {"cell": {"a": 5.71, "c": 27.244}, "sites": [["Sr", "6c", 0, 0, 0.1432], ["Ca", "3a", 0, 0, 0], ["Ag", "6c", 0, 0, 0.3356], ["Al", "3b", 0, 0, 0.5], ["Al", "18h", 0.1644, 0.8356, 0.2539]], "relaxed_in": "r²SCAN", "starting_structure": "a calculated one from the Open Quantum Materials Database"}, "ground_state": {"method": "r²SCAN", "program": "our DFT code", "energy_above_hull_meV_per_atom": 38, "magnetic_order": "none"}, "notes_on_the_results": {"notes": ["Within 1.5 eV of the Fermi level the density of states, per eV and atom and averaged over about 0.1 eV, is highest (0.54) at the lower end of that range. Within 1.5 eV of the Fermi level it is lowest (0.24) at +0.80 eV."]}, "run_times": {"this_property": ["Our DFT code, r²SCAN single point with density of states, 2 runs (12 atoms, 7×7×7 k-mesh, 14×14×14 k-mesh for the density of states): 24 to 31 s each on 16 vCPUs (AMD EPYC).", "Of these, the runs added for the analysis of the shells (methods run: r²SCAN) used 6.4 vCPU-minutes.", "Of these, the runs added for the analysis of the Fermi level (methods run: r²SCAN) used 8.3 vCPU-minutes.", "A calculation may also rest on runs that weren't added for it."]}}